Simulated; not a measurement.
{"formula": "Cr2Rh2N", "space_group": "R-3m", "property": "magnetic ground state among collinear orders", "method": {"name": "r²SCAN", "program": "dft", "known_error": "On metals of V to Ni other than oxides and halides in our tests, it told rightly whether a magnet has a net moment or is an antiferromagnet in 82 of 96, made strong magnets' net moments 14% too large on average, and gave moments to 13 of 22 that have no magnetic order. Its competing phases and elements may have used any of our builds. Put on one zero, their energies agreed within 0.13 meV per atom in nine of ten, but about one magnetic run in fifty ended in another state."}, "notes": ["The moments are spins alone, and a site's is that within a sphere whose radius is about 0.4 of its atom's shortest bond.", "Plain r²SCAN's moments in the antiferromagnetic metals that we tested were about right where the measured ones are large, but 1 to 2 μB too high where those are about 2 μB or less. Plain r²SCAN also gives moments, small or large, to many metals that have no magnetic order."], "caution": "Some of these results are doubtful; see the notes after them.", "structure": {"cell": {"a": 2.736, "c": 26.636}, "sites": [["Cr", "6c", 0, 0, 0.3795], ["Rh", "6c", 0, 0, 0.1233], ["N", "3a", 0, 0, 0]], "relaxed_in": "r²SCAN", "starting_structure": "a calculated one, made by putting other elements into a structure from the Materials Project or the Crystallography Open Database and relaxing it with the learned potential PET-OMat"}, "values": {"magnetic_order": "antiferromagnetic", "kind_of_order_is_decided_in_this_method": true, "net_moment_μB_per_formula_unit": 0.0, "site_moments_μB": {"Cr": [1.87, -1.87], "Rh": [0.07, -0.07], "N": [0.03, -0.03]}, "list_of_orders": [{"order": "the ground state's order (spins opposed in 2/3 of the Cr–Cr pairs at 2.74 Å, 1/3 at 2.92 Å, 2/3 at 4.00 Å and none at 6.42 Å)", "energy_meV_per_magnetic_atom": -257}, {"order": "spins opposed in 2/3 of the Cr–Cr pairs at 2.74 Å, 2/3 at 2.92 Å, 1/3 at 4.00 Å and none at 6.42 Å", "energy_meV_per_magnetic_atom": -254}, {"order": "spins opposed in 2/3 of the Cr–Cr pairs at 2.74 Å, 2/3 at 2.92 Å, none at 4.00 Å and none at 6.42 Å", "energy_meV_per_magnetic_atom": -235}, {"order": "spins opposed in 2/3 of the Cr–Cr pairs at 2.74 Å, 1/3 at 2.92 Å, all at 4.00 Å and none at 6.42 Å", "energy_meV_per_magnetic_atom": -231}, {"order": "parallel spins", "energy_meV_per_magnetic_atom": 0}]}, "ground_state": {"method": "r²SCAN", "program": "dft", "energy_above_hull_meV_per_atom": 134}, "notes_on_the_results": {"notes": ["By their coarse meshes of k-points, the list's energies can be several meV off.", "Spins are opposed in 2/3 of the Cr–Cr pairs at 2.74 Å and in 1/3 at 2.92 Å. The spins form (110) layers 1.4 Å apart, two up and two down. The pairs that N bridges at over 140° are Cr–N–Cr at 4.00 Å (180°), 2/3 opposed.", "This is the lowest state found from 26 collinear starts. The list's distances and energies, per Cr, are from rougher runs with fewer k-points, on one structure close to the final one. With the two compared states relaxed and with the full k-points, this state lies 238 meV per Cr below parallel spins. The list leaves out further states, from +40 up.", "By our own fit to the orders' energies, the Cr–Cr pairs at 2.74 Å favour opposed spins, yet this order has 1/3 of them parallel. So a non-collinear order, which this search leaves out, may be lower.", "In its magnetic order, a distortion strains the crystal by up to 0.6% and shifts atoms by up to 0.05 Å, which is averaged out in the structure that is given."]}}